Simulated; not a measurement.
{"series": "O as an interstitial at the grain boundaries of CoAl (CsCl type)", "what_changes": "the boundary", "about": "These values are gathered from the members' own records, and the series may have further members that aren't given here. A pair of members is compared in the methods that have both. The methods disagree on it if two put it in opposite orders, each by more than any stated margin, and it's otherwise too close to tell if one is within that margin. Signs are counted likewise. A percentage is null where the mean size is within the margin. Agreement between methods doesn't show that they're right.", "quantities": [{"quantity": "segregation energy, in eV: the guest's lowest form at the boundary less its lowest in the bulk, so negative where it's bound", "methods_and_checks": ["A guest is kept to its named sort of site, in the bulk too, though it may prefer another. In our tests on 6 cases in conducting compounds, twice the area moved the lowest segregation energy by 0.03 eV on average (3% of the mean size, and at most 0.05 eV), and the change in the work of separation by 0.02 eV on average (2% of the mean size, and at most 0.03 eV). Harder searches on other potentials found a form over 0.05 eV lower, in the bulk or at the boundary, in 1 of 20 random cases, and on the faces in 1 of 20. The wider cells were of NiAl, RuAl and TiN, the searches were in those, ZrN and TaN, and neither had a silicide or an antisite. An added guest in a conducting compound has many forms. Too few measurements could be compared to pass or fail our segregation energies in conducting compounds. Against the only one, a loosely measured free energy in NiAl, r²SCAN bound the guest too strongly, by 438% of the measured size."], "members": [{"member": "Σ3 (112)[1-10] symmetric tilt boundary"}, {"member": "Σ5 (310)[001] symmetric tilt boundary"}, {"member": "Σ9 (221)[1-10] symmetric tilt boundary"}]}, {"quantity": "change in the ideal work of separation, in eV for each guest, when the boundary is parted into two free faces, with the guest in its lowest form on or just under either face", "methods_and_checks": ["A guest is kept to its named sort of site, in the bulk too, though it may prefer another. In our tests on 6 cases in conducting compounds, twice the area moved the lowest segregation energy by 0.03 eV on average (3% of the mean size, and at most 0.05 eV), and the change in the work of separation by 0.02 eV on average (2% of the mean size, and at most 0.03 eV). Harder searches on other potentials found a form over 0.05 eV lower, in the bulk or at the boundary, in 1 of 20 random cases, and on the faces in 1 of 20. The wider cells were of NiAl, RuAl and TiN, the searches were in those, ZrN and TaN, and neither had a silicide or an antisite. An added guest in a conducting compound has many forms. Too few measurements could be compared to pass or fail our changes to cohesion in conducting compounds. r²SCAN had the right sign for 0 of 2 guests that mechanical tests find to strengthen NiAl's boundaries, or for 2 of 2 with the guest left where the cut finds it. No other compound was checked."], "members": [{"member": "Σ3 (112)[1-10] symmetric tilt boundary"}, {"member": "Σ5 (310)[001] symmetric tilt boundary"}, {"member": "Σ9 (221)[1-10] symmetric tilt boundary"}]}]}